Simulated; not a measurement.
{"material": "amorphous SiO₂/largely crystalline HfO₂ with an oxide layer of 50% Gd and 50% La, at 10.9×10¹⁴ cations/cm²", "family": "thinner and thicker dipole layers between amorphous silica and largely crystalline hafnia", "design": {"dopant": "Gd", "codopant": "La", "share": 50, "cations": 12}, "added_cations_1e14_per_cm2": {"Gd": 5.44, "La": 5.44}, "method": "Learned potentials made this structure. NEP89 quenched the two films, and PET-MAD relaxed them, and then, with every mass set to 25 u, melted the middle of the stack at 5000 K, held it at 3200 K for 4.5 ps, cooled it to 1400 K in 9 ps and then to 100 K, and relaxed it. r²SCAN in VASP at 420 eV (PAW, Γ point, dipole correction) then relaxed it for up to 12 steps, towards 0.12 eV/Å. Atoms tagged 0 stayed where the potentials put them, and those tagged 2 moved as one body. A threshold shift is the vacuum step of a blank, which is the same stack with a layer of HfO₂, less this stack's. The learned potential is poor for open 4f shells, so it melted Y in place of Gd, and only the DFT relaxation tells the two apart. There Gd is trivalent, with its 4f electrons held in the core, so their levels are left out of the gap. Our DFT code has no PAW file of Eu, Gd or Yb with 4f in the core, so VASP calculated these cells. The undoped ones are our DFT code's. The blank's layer has as many cations as this one. What HSE06 adds to the blank is taken from a blank with eight. No cell was tested for whether bonds still join the silica to the hafnia.", "check_against_measurements": "At this dose the method failed its check. With La, Al and Y, mean shifts from the blank were 0.37 V off, where predicting no shift gives 0.29, though the three came out in the measured order. From the stack with no layer, which wasn't the check's zero, they were 0.20 V off. The measured values were interpolated or scaled from other doses, and the other elements and quantities are unchecked at this one. Measured with Gd alone, in other stacks: about −0.35 V from a cap of unknown dose, though +0.11 V without the gate's silicon overlayer (Caraveo-Frescas et al., Applied Physics Letters, 2012). Measured with La alone, in other stacks: −55 mV for each 10¹⁴/cm² (Suarez-Segovia et al., IEEE Electron Device Letters), and −0.35 V from a cap of unknown dose (Sato et al., VLSI Symposium 2008).", "limits": "There is no silicon channel, gate metal or fixed charge, and the layer was put at the interface by hand. The potentials have no explicit long-range electrostatics. PET-MAD's energies favour large dipoles more than r²SCAN's do, so it probably exaggerates differences between layers. The slab's free faces can set its gap. The melt's height is fixed by an assumed volume for each oxide, which the added thickness mostly repeats.", "note": "This is one small glass. Its step scatters from glass to glass by 0.6 to 1.2 V, depending on the layer, so only the mean of many is a prediction. A state's shares are of its weight inside VASP's PAW spheres, and another division would give other shares.", "zero_of_the_shifts": "The blank only adds HfO₂ to HfO₂, which should shift nothing, yet its vacuum step lies 0.41 ± 0.05 V from that of the stack with no layer, for an unknown cause. So the zero of these shifts is unsure by about that much, and those from the blank were mostly more negative than the measured ones.", "threshold_shift_of_all_cells_V": {"mean": -0.717, "standard_error": 0.077, "cells": 127, "mean_from_the_stack_with_no_layer": -0.307}, "r2SCAN": {"vacuum_step_hafnia_less_silica_eV": -1.901, "slab_gap_eV": 3.771, "highest_filled_state_shares": {"O": 0.91, "Si": 0.0, "Hf": 0.02, "Gd": 0.04, "La": 0.03}, "lowest_empty_state_shares": {"O": 0.14, "Si": 0.0, "Hf": 0.86, "Gd": 0.0, "La": 0.0}, "threshold_shift_V": 0.125, "largest_force_left_eV_per_angstrom": 0.474, "dopants": {"Gd": {"effective_coordination_number": 4.86, "oxygen_bond_angstrom": 2.264, "share_of_its_oxygens_on_Si": 0.37, "share_of_its_oxygens_on_Hf": 0.4}, "La": {"effective_coordination_number": 5.46, "oxygen_bond_angstrom": 2.414, "share_of_its_oxygens_on_Si": 0.32, "share_of_its_oxygens_on_Hf": 0.4}}, "Si_O_Si_bridges": 43, "oxygens_on_one_Si": 10, "O_O_bonds": 0}, "structure_from_the_learned_potentials": {"cell_angstrom": [10.5, 10.5, 31.0], "elements": "O Si O Si O O O O O O Si O Si O O O O Si O Si O O O Si O O Si O O O O Si Si Si O O Si O Si O O O O O O O Si Si Si O Si O Si Si O Si O O O O Si O Si Si O O O O O O Si O O Hf O O O O O O O Hf O O Hf O O Hf Hf Hf Hf O O O O O Hf O O O O O Hf O Hf Hf Hf O Hf O Hf Hf O O O Hf O Hf Hf O O O O Hf O O O O O O Hf O O Hf O O Hf O O Hf Hf O O O Gd O La O O La O Gd Gd O Gd O O O O O Gd O La La O La La O Gd O O O O O", "tags": "100011000101101101011011100110011111000111001110001001111000010000000100112112122211122211122211212112212121122112112112212212222112221121122211111111111111111111111111111111", "positions_angstrom": [[8.561, 3.548, 12.363], [8.499, 0.38, 6.538], [6.005, 5.307, 8.131], [9.253, 5.872, 7.073], [6.508, 1.337, 12.739], [6.97, 3.515, 9.958], [2.183, 1.842, 8.319], [8.112, 10.235, 7.982], [0.698, 2.908, 6.399], [7.642, 7.355, 10.585], [9.8, 2.844, 7.246], [8.908, 5.185, 10.417], [1.046, 2.108, 9.463], [5.594, 0.103, 7.512], [1.687, 3.473, 10.286], [9.242, 7.79, 13.364], [1.512, 9.627, 7.988], [6.341, 8.243, 10.758], [10.091, 1.973, 8.582], [8.988, 6.73, 9.966], [4.243, 4.211, 9.541], [7.318, 10.379, 5.526], [6.733, 0.808, 10.022], [3.296, 3.73, 10.75], [6.1, 8.939, 9.332], [7.854, 5.862, 6.241], [1.434, 7.113, 6.224], [0.494, 9.517, 12.224], [2.778, 8.46, 9.952], [1.994, 0.681, 5.959], [9.397, 4.352, 7.612], [10.359, 0.528, 11.892], [10.421, 7.964, 12.334], [4.911, 6.905, 15.032], [0.104, 1.442, 13.183], [5.231, 5.942, 13.742], [5.011, 2.874, 6.324], [5.503, 6.865, 6.023], [4.252, 7.87, 6.031], [6.539, 9.422, 11.855], [3.83, 2.385, 11.368], [0.758, 1.036, 10.636], [9.069, 6.907, 8.337], [4.816, 9.271, 5.315], [10.199, 7.434, 10.808], [5.094, 7.321, 11.434], [7.776, 4.276, 11.174], [2.5, 8.381, 8.38], [2.096, 2.129, 6.715], [8.59, 2.023, 6.516], [5.083, 5.777, 12.152], [5.71, 4.23, 5.742], [5.738, 3.947, 9.007], [1.788, 7.062, 14.562], [3.414, 7.484, 14.47], [7.142, 0.446, 11.571], [9.683, 3.68, 15.215], [1.685, 7.072, 7.844], [0.053, 6.23, 6.106], [9.991, 10.393, 6.232], [1.025, 9.971, 6.458], [6.462, 5.087, 11.746], [6.66, 10.376, 8.694], [6.28, 5.552, 6.53], [3.852, 8.416, 7.498], [5.303, 1.534, 5.442], [3.381, 3.003, 6.289], [5.571, 2.79, 7.868], [1.128, 8.597, 5.629], [5.218, 2.884, 14.841], [5.718, 0.02, 5.889], [2.946, 6.941, 5.538], [2.66, 2.523, 19.771], [8.041, 9.519, 20.078], [6.349, 9.214, 23.865], [6.561, 2.764, 19.798], [1.18, 7.758, 21.692], [6.346, 3.967, 23.866], [1.027, 2.653, 21.647], [8.099, 3.641, 25.677], [8.099, 8.892, 25.678], [4.597, 5.081, 24.16], [7.897, 10.016, 18.164], [1.043, 0.139, 22.015], [9.806, 1.547, 21.54], [9.847, 9.215, 23.862], [1.105, 1.199, 25.625], [8.097, 10.33, 24.152], [1.116, 4.003, 20.0], [2.735, 1.466, 21.616], [8.149, 4.145, 20.056], [9.851, 1.24, 23.67], [4.599, 1.199, 25.624], [2.845, 3.968, 23.867], [3.028, 8.012, 19.875], [9.732, 0.247, 19.978], [4.599, 10.329, 24.152], [4.591, 0.071, 22.047], [1.096, 3.639, 25.685], [2.927, 5.127, 19.982], [6.499, 8.025, 20.048], [6.348, 6.491, 23.675], [2.847, 7.745, 25.256], [8.06, 5.602, 21.766], [2.847, 2.492, 25.252], [4.531, 3.799, 19.908], [9.848, 2.494, 25.253], [9.711, 2.838, 19.772], [2.935, 1.052, 18.242], [1.093, 8.892, 25.679], [1.098, 5.079, 24.159], [10.054, 6.574, 21.549], [6.266, 0.185, 20.135], [2.85, 1.245, 23.664], [8.066, 0.068, 21.979], [2.887, 6.645, 21.445], [4.594, 3.639, 25.68], [6.124, 6.523, 21.522], [4.55, 9.334, 20.341], [9.851, 3.964, 23.866], [8.091, 1.202, 25.622], [1.158, 5.271, 21.956], [1.104, 6.451, 25.628], [1.096, 10.331, 24.151], [9.43, 8.094, 20.372], [2.852, 6.495, 23.672], [2.846, 9.219, 23.87], [9.847, 6.491, 23.675], [8.1, 6.451, 25.63], [7.627, 1.916, 16.666], [6.395, 1.558, 21.602], [6.346, 1.241, 23.666], [4.599, 8.888, 25.678], [6.349, 7.743, 25.257], [2.369, 2.894, 14.038], [6.015, 5.322, 19.854], [9.848, 7.747, 25.254], [4.588, 5.291, 22.021], [4.608, 7.841, 21.801], [6.346, 2.494, 25.25], [8.1, 5.081, 24.157], [4.598, 6.448, 25.634], [10.031, 5.382, 19.921], [4.575, 2.588, 21.522], [6.198, 1.24, 18.094], [8.035, 4.79, 18.157], [6.645, 6.647, 17.775], [1.226, 0.022, 18.072], [4.498, 10.3, 18.26], [7.505, 2.705, 14.549], [2.884, 0.068, 20.201], [3.055, 8.604, 12.017], [8.449, 8.601, 15.23], [4.494, 2.812, 18.103], [0.434, 3.635, 13.515], [2.759, 1.447, 16.308], [4.735, 5.952, 16.335], [3.154, 10.266, 13.29], [8.778, 0.33, 11.59], [6.122, 7.929, 15.351], [4.181, 1.702, 13.305], [9.616, 10.402, 15.6], [10.07, 5.233, 16.908], [3.383, 3.77, 15.975], [8.585, 7.092, 16.686], [9.61, 1.112, 17.625], [1.383, 0.062, 14.993], [8.107, 2.714, 21.799], [1.042, 9.315, 20.145], [1.017, 8.197, 15.359], [1.365, 7.26, 12.889], [1.152, 3.96, 17.968], [1.479, 5.53, 14.951], [3.647, 5.043, 11.796]]}, "structure_after_r2SCAN": {"cell_angstrom": [10.5, 10.5, 31.0], "elements": "O Si O Si O O O O O O Si O Si O O O O Si O Si O O O Si O O Si O O O O Si Si Si O O Si O Si O O O O O O O Si Si Si O Si O Si Si O Si O O O O Si O Si Si O O O O O O Si O O Hf O O O O O O O Hf O O Hf O O Hf Hf Hf Hf O O O O O Hf O O O O O Hf O Hf Hf Hf O Hf O Hf Hf O O O Hf O Hf Hf O O O O Hf O O O O O O Hf O O Hf O O Hf O O Hf Hf O O O Gd O La O O La O Gd Gd O Gd O O O O O Gd O La La O La La O Gd O O O O O", "tags": "100011000101101101011011100110011111000111001110001001111000010000000100112112122211122211122211212112212121122112112112212212222112221121122211111111111111111111111111111111", "positions_angstrom": [[8.536, 3.376, 12.247], [8.499, 0.38, 6.538], [6.005, 5.307, 8.131], [9.253, 5.872, 7.073], [6.398, 1.216, 12.733], [6.974, 3.495, 9.912], [2.183, 1.842, 8.319], [8.112, 10.235, 7.982], [0.698, 2.908, 6.399], [7.486, 7.174, 10.476], [9.8, 2.844, 7.246], [8.91, 5.137, 10.439], [1.035, 2.039, 9.463], [5.594, 0.103, 7.512], [1.677, 3.376, 10.308], [8.856, 7.89, 13.309], [1.512, 9.627, 7.988], [6.263, 8.16, 10.661], [10.091, 1.973, 8.582], [8.9, 6.675, 9.935], [4.254, 4.191, 9.564], [7.318, 10.379, 5.526], [6.683, 0.79, 10.025], [3.299, 3.632, 10.758], [6.111, 8.915, 9.258], [7.854, 5.862, 6.241], [1.434, 7.113, 6.224], [0.341, 9.406, 12.222], [2.77, 8.413, 9.931], [1.994, 0.681, 5.959], [9.397, 4.352, 7.612], [10.286, 0.431, 11.85], [10.089, 7.936, 12.343], [4.513, 6.85, 14.91], [0.105, 1.315, 13.132], [5.109, 6.044, 13.629], [5.011, 2.874, 6.324], [5.503, 6.865, 6.023], [4.252, 7.87, 6.031], [6.488, 9.311, 11.783], [3.866, 2.284, 11.318], [0.684, 0.927, 10.584], [9.069, 6.907, 8.337], [4.816, 9.271, 5.315], [10.024, 7.448, 10.798], [5.045, 7.181, 11.269], [7.769, 4.205, 11.128], [2.5, 8.381, 8.38], [2.096, 2.129, 6.715], [8.59, 2.023, 6.516], [5.057, 5.703, 12.068], [5.71, 4.23, 5.742], [5.738, 3.947, 9.007], [1.375, 6.791, 14.533], [2.986, 7.24, 14.335], [7.066, 0.358, 11.56], [9.342, 3.452, 15.102], [1.685, 7.072, 7.844], [0.053, 6.23, 6.106], [9.991, 10.393, 6.232], [1.025, 9.971, 6.458], [6.465, 4.932, 11.859], [6.66, 10.376, 8.694], [6.28, 5.552, 6.53], [3.852, 8.416, 7.498], [5.303, 1.534, 5.442], [3.381, 3.003, 6.289], [5.571, 2.79, 7.868], [1.128, 8.597, 5.629], [4.917, 2.869, 14.753], [5.718, 0.02, 5.889], [2.946, 6.941, 5.538], [2.152, 2.24, 19.352], [7.478, 9.198, 19.364], [5.716, 8.784, 23.224], [5.981, 2.413, 19.251], [0.556, 7.386, 21.008], [5.713, 3.537, 23.225], [0.422, 2.218, 21.097], [7.466, 3.211, 25.036], [7.465, 8.462, 25.037], [3.963, 4.651, 23.519], [7.327, 9.513, 17.421], [0.428, -0.275, 21.372], [9.183, 1.14, 20.952], [9.214, 8.785, 23.22], [0.472, 0.769, 24.984], [7.464, 9.9, 23.51], [0.524, 3.568, 19.515], [2.144, 1.05, 21.026], [7.5, 3.773, 19.518], [9.217, 0.81, 23.029], [3.966, 0.769, 24.983], [2.212, 3.538, 23.226], [2.428, 7.672, 19.226], [9.119, -0.055, 19.287], [3.966, 9.899, 23.511], [3.979, -0.362, 21.402], [0.462, 3.209, 25.044], [2.31, 4.791, 19.382], [5.903, 7.712, 19.523], [5.715, 6.061, 23.034], [2.214, 7.315, 24.615], [7.474, 5.227, 21.145], [2.214, 2.062, 24.611], [3.96, 3.494, 19.511], [9.215, 2.064, 24.612], [9.108, 2.532, 19.35], [2.474, 0.903, 17.696], [0.46, 8.462, 25.038], [0.464, 4.649, 23.518], [9.435, 6.212, 20.894], [5.718, -0.175, 19.471], [2.217, 0.815, 23.023], [7.477, -0.343, 21.35], [2.258, 6.298, 20.8], [3.96, 3.209, 25.039], [5.506, 6.202, 20.943], [3.954, 8.994, 19.67], [9.218, 3.534, 23.224], [7.457, 0.772, 24.981], [0.513, 4.884, 21.367], [0.471, 6.021, 24.987], [0.463, 9.901, 23.51], [8.765, 7.703, 19.713], [2.219, 6.065, 23.031], [2.213, 8.789, 23.229], [9.214, 6.061, 23.034], [7.466, 6.021, 24.989], [7.186, 1.494, 16.067], [5.816, 1.146, 20.987], [5.713, 0.811, 23.025], [3.966, 8.458, 25.037], [5.715, 7.313, 24.616], [2.286, 2.986, 13.674], [5.485, 4.961, 19.335], [9.215, 7.317, 24.613], [3.975, 4.895, 21.379], [3.953, 7.447, 21.142], [5.712, 2.064, 24.609], [7.466, 4.651, 23.516], [3.965, 6.018, 24.993], [9.559, 5.073, 19.25], [4.022, 2.178, 21.017], [5.648, 0.896, 17.421], [7.542, 4.37, 17.626], [6.268, 6.41, 17.384], [0.772, -0.052, 17.388], [3.889, 9.996, 17.698], [7.134, 2.88, 14.311], [2.293, -0.255, 19.545], [2.846, 8.255, 12.006], [7.89, 8.7, 15.23], [3.932, 2.558, 17.69], [0.188, 3.499, 13.358], [2.607, 1.196, 15.74], [4.34, 5.792, 16.121], [2.98, 9.965, 13.162], [8.7, 0.273, 11.572], [5.574, 7.973, 15.342], [3.911, 1.478, 13.299], [9.365, 10.299, 15.311], [9.699, 5.14, 16.644], [3.025, 3.694, 15.695], [8.163, 6.847, 16.332], [9.263, 1.258, 17.066], [1.107, -0.398, 14.862], [7.482, 2.304, 21.25], [0.452, 8.956, 19.41], [0.65, 7.785, 15.531], [0.924, 7.081, 12.939], [0.514, 3.237, 17.508], [1.1, 5.247, 14.851], [3.622, 4.97, 11.769]]}, "run_times": ["melt and quench of 2 cells with the learned potential PET-MAD, 64 runs (174 atoms): 2,532 to 4,941 s each on 4 vCPUs (AMD EPYC, Intel Xeon).", "r²SCAN relaxation in VASP, 127 runs (174 atoms): 2,236 to 8,205 s each on 16 vCPUs (AMD EPYC, Intel Xeon).", "HSE06 single point in VASP, 4 runs (174 atoms): 1,864 to 2,504 s each on 16 vCPUs (AMD EPYC, Intel Xeon)."]}